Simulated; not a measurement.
{"formula": "Ti8MoSi2", "space_group": "C2/m", "property": "optical response and colour of a metal", "method": {"name": "r²SCAN", "program": "dft", "known_error": "In our tests on 21 metals, its reflectance near 633 nm missed the measured one by 4 percentage points in the median, but by 19 to 28 in copper, TiN and AuAl₂, and in an earlier test by 38 in VN."}, "notes": ["The spectrum is that of independent particles, without local fields or spin–orbit coupling. The free electrons' damping isn't calculated, but taken as 0.1 eV. The transitions between bands are smeared by 0.1 eV, and their lifetimes, which would smooth peaks and dips, are left out.", "A reflectance is a flat surface's at normal incidence, and the colour is that of its mirror reflection in daylight. They and ε are means over polarisations. The film is free-standing and has that mean ε, and the sunlight is AM1.5G. The sphere is far smaller than the wavelength, and a value for a range is a mean over photon energy.", "The lowest plasmon is taken as the first energy at which ε₁ rises through zero with an ε₂ under 2, or under 5 if that zero is sharp. The strongest peak of energy loss can lie far higher. Over 8 eV ε₁ often grazes zero, so the plasmon can be many eV wide, and another zero could have counted. Its energy hasn't been tested against measurement."], "structure": {"cell": {"a": 14.854, "b": 3.909, "c": 6.72, "beta": 113.42}, "sites": [["Ti", "4i", 0.088, 0, 0.4608], ["Ti", "4i", 0.1749, 0, 0.9278], ["Ti", "4i", 0.318, 0, 0.722], ["Ti", "4i", 0.4656, 0, 0.2084], ["Mo", "2a", 0, 0, 0], ["Si", "4i", 0.3075, 0, 0.3248]], "relaxed_in": "r²SCAN", "starting_structure": "a calculated one from the Alexandria database"}, "values": {"unscreened_plasma_energy_of_free_electrons_eV": 2.36, "least_unscreened_plasma_energy_over_polarisations_eV": 2.04, "polarisation_of_plasmon_and_onset": "in the direction in which the crystal conducts best", "lowest_plasmon_eV": 17.42, "interband_onset_eV": null, "reflectance_percent": {"450 nm": 52, "550 nm": 53, "633 nm": 55, "650 nm": 55}, "permittivity_at_633_nm": {"ε1": 0.68, "ε2": 23}, "interband_ε2": {"0.5 eV": 84, "0.75 eV": 53, "1 eV": 41, "1.25 eV": 35, "1.5 eV": 30, "2 eV": 22, "3 eV": 19, "5 eV": 9.1}, "colour_CIELAB": {"L*": 78, "a*": 1, "b*": 2, "C*": 2}, "sunlight_absorbed_by_an_opaque_piece_percent": 41, "daylight_through_a_10_nm_film_percent": 21, "width_of_hyperbolic_range_eV": 0.0, "absorption_of_a_small_sphere_in_water_um2_per_um3": {"400 to 700 nm": 13, "700 to 1350 nm": 4.5}, "mean_interband_ε2_from_800_to_2500_nm": 45}, "ground_state": {"method": "r²SCAN", "program": "dft", "energy_above_hull_meV_per_atom": 110, "magnetic_order": "none"}, "notes_on_the_results": {"notes": ["The free electrons' plasma energy is 2.36 eV (2.9 along b, 2.1 nearly perpendicular to the ab plane and 2.0 at 6° from a). The plasmon is given for light polarised in the direction in which the crystal conducts best. That polarisation's ε₁ first rises through zero at 0.93 eV, but with an ε₂ of 41 that is too damped to count as a plasmon. The lowest zero that is sharp, or has little loss, is the plasmon at 17.42 eV.", "For light polarised in the direction in which the crystal conducts best, the ε₂ of the transitions between bands is already over 1 at 0.3 eV, the lowest energy that is looked at, so no onset is given. A clear window, in which it stays under 1 just above the plasmon, is looked for only where the plasmon lies under 5 eV.", "At 633 nm, depending on the polarisation, the reflectance runs from 51 to 57%, a contrast of 7 points by the unrounded values.", "The absorption of a small sphere of it in water has no strong, clear peak between 0.5 and 5 eV, but rises to 59 μm² per μm³ by 5 eV. The sphere's plasmon needs ε₁ near −3.5 and a small ε₂.", "From 0.3 eV, the lowest energy that is looked at, to 1.94 eV, ε₁ is negative for one polarisation and positive for another, and that is the widest of several such stretches. But to count as hyperbolic it has to be larger in size than ε₂ in both, and no such range is 0.05 eV wide. Within that stretch it comes nearest at 1.15 eV, where ε is −7.5 + 35i nearly perpendicular to the bc plane and 10 + 45i at 9° from c."]}, "run_times": {"this_property": ["r²SCAN single point with independent-particle optics (11 atoms, 384 k-points, 159 bands, k·p interpolation between the k-points): 39 s on 16 vCPUs (AMD EPYC)."]}}